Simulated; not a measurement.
{"formula": "CaNi2Rh3", "space_group": "P6/mmm", "property": "optical response and colour of a metal", "method": {"name": "r²SCAN", "program": "dft", "known_error": "In our tests on 21 metals, its reflectance near 633 nm missed the measured one by 4 percentage points in the median, but by 19 to 28 in copper, TiN and AuAl₂, and in an earlier test by 38 in VN."}, "notes": ["The spectrum is that of independent particles, without local fields or spin–orbit coupling. The free electrons' damping isn't calculated, but taken as 0.1 eV. The transitions between bands are smeared by 0.1 eV, and their lifetimes, which would smooth peaks and dips, are left out.", "A reflectance is a flat surface's at normal incidence, and the colour is that of its mirror reflection in daylight. They and ε are means over polarisations. The film is free-standing and has that mean ε, and the sunlight is AM1.5G. The sphere is far smaller than the wavelength, and a value for a range is a mean over photon energy.", "The lowest plasmon is taken as the first energy at which ε₁ rises through zero with an ε₂ under 2, or under 5 if that zero is sharp. The strongest peak of energy loss can lie far higher. Over 8 eV ε₁ often grazes zero, so the plasmon can be many eV wide, and another zero could have counted. Its energy hasn't been tested against measurement."], "values": {"unscreened_plasma_energy_of_free_electrons_eV": 5.0, "least_unscreened_plasma_energy_over_polarisations_eV": 4.34, "polarisation_of_plasmon_and_onset": "across c", "lowest_plasmon_eV": 9.41, "interband_onset_eV": null, "reflectance_percent": {"450 nm": 70, "550 nm": 70, "633 nm": 70, "650 nm": 71}, "permittivity_at_633_nm": {"ε1": -15, "ε2": 25}, "interband_ε2": {"0.5 eV": 96, "0.75 eV": 71, "1 eV": 56, "1.25 eV": 42, "1.5 eV": 33, "2 eV": 24, "3 eV": 10, "5 eV": 6.4}, "plasmonic_quality_−ε1/ε2_at_633_nm": 0.61, "colour_CIELAB": {"L*": 87, "a*": -1, "b*": 0, "C*": 1}, "sunlight_absorbed_by_an_opaque_piece_percent": 27, "daylight_through_a_10_nm_film_percent": 16, "width_of_hyperbolic_range_eV": 0.0, "absorption_of_a_small_sphere_in_water_um2_per_um3": {"400 to 700 nm": 12, "700 to 1350 nm": 3.1}, "mean_interband_ε2_from_800_to_2500_nm": 56}, "structure": {"cell": {"a": 5.192, "c": 3.974}, "sites": [["Ca", "1a", 0, 0, 0], ["Ni", "2c", "1/3", "2/3", 0], ["Rh", "3g", 0.5, 0, 0.5]], "relaxed_in": "r²SCAN", "starting_structure": "a calculated one from the Alexandria database"}, "ground_state": {"method": "r²SCAN", "program": "dft", "energy_above_hull_meV_per_atom": 96, "magnetic_order": "none"}, "notes_on_the_results": {"notes": ["The free electrons' plasma energy is 5.00 eV (5.3 across c and 4.3 along c). The plasmon is given for light polarised across c, where the crystal conducts best. With the transitions between bands, the lowest plasmon lies at 9.41 eV, where that polarisation's ε₁ rises through zero and ε₂, with the free electrons' part, is 1.0.", "For light polarised across c, the ε₂ of the transitions between bands is already over 1 at 0.3 eV, the lowest energy that is looked at, so no onset is given. A clear window, in which it stays under 1 just above the plasmon, is looked for only where the plasmon lies under 5 eV.", "At 633 nm, depending on the polarisation, it reflects 69% across c and 72% along c, a contrast of 3 points.", "The absorption of a small sphere of it in water has no strong, clear peak between 0.5 and 5 eV, but rises to 82 μm² per μm³ by 5 eV. The sphere's plasmon needs ε₁ near −3.5 and a small ε₂."]}, "run_times": {"this_property": ["r²SCAN single point with independent-particle optics (6 atoms, 891 k-points, 109 bands, k·p interpolation between the k-points): 55 s on 4 vCPUs (AMD EPYC)."]}}